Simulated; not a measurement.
{"formula": "HfTiNbAu", "space_group": "P4mm", "property": "relaxed structure and formation energy", "method": {"name": "r²SCAN", "program": "our DFT code", "known_error": "On alloys and other crystals with few anions or none in our tests, it missed measured formation enthalpies by 0.05 eV per atom and volumes by 1.5% on average. Its competing phases and elements may have used any of our builds. Put on one zero, their energies agreed within 0.13 meV per atom in nine of ten, but about one magnetic run in fifty ended in another state."}, "notes": ["A learned potential took the relaxation's first steps, and DFT finished it. No distortion of lower symmetry was looked for, except any that an order of spins or orbitals brings, so the crystal may be unstable against one.", "The values with spin–orbit coupling rest on a further run, with no atom moved. All the others leave it out. In our tests on six compounds, our DFT code and VASP differed by 0.01 eV per atom on average in the coupling's effect on the formation energy.", "The hull is built from a list of measured and predicted phases of these elements, in the same method. Most of those were relaxed by a learned potential and then loosely by DFT, which in a few left the potential's cell as it was.", "In our tests the cohesive energies of 22 transition metals missed by 0.4 eV per atom on average, and a compound carries its elements' errors in proportion.", "The states at the Fermi level are averaged over about 0.1 eV.", "Our list of phases has no other structure of this formula, so none was compared."], "values": {"formation_energy_eV_per_atom": -0.275, "energy_above_hull_meV_per_atom": 66, "cohesive_energy_eV_per_atom": 5.5, "band_gap_eV": 0.0, "states_at_fermi_level_per_eV_per_atom": 0.96, "unenhanced_sommerfeld_coefficient_mJ_per_K2_per_mol_of_atoms": 2.27, "density_g_per_cm3": 11.73, "volume_Å3_per_atom": 18.27, "magnetic_order": "none", "formation_energy_with_spin_orbit_eV_per_atom": -0.296, "band_gap_with_spin_orbit_eV": 0.0, "states_at_fermi_level_with_spin_orbit_per_eV_per_atom": 0.97, "dimensions_of_bonding": 3, "is_polar": true, "nearest_neighbours_Å": {"Ti–Nb": 2.79, "Ti–Au": 2.88, "Hf–Nb": 2.91}, "neighbours": {"Hf": "4 Nb at 2.91 Å, 4 Au at 2.92 Å, 2 Ti at 3.17 and 3.35 Å and 4 Hf at 3.35 Å", "Ti": "4 Nb at 2.79 Å, 4 Au at 2.88 Å, 2 Hf at 3.17 and 3.35 Å and 4 Ti at 3.35 Å", "Nb": "4 Ti at 2.79 Å, 4 Hf at 2.91 Å, 2 Au at 3.12 and 3.41 Å and 4 Nb at 3.35 Å", "Au": "4 Ti at 2.88 Å, 4 Hf at 2.92 Å, 2 Nb at 3.12 and 3.41 Å and 4 Au at 3.35 Å"}, "lowest_mixture_of_other_formulas": [{"formula": "Ti3Au", "space_group": "Pm-3n", "share_of_atoms": 0.333, "formation_energy_eV_per_atom": -0.387, "structure_is_from": "the Materials Project"}, {"formula": "Hf2Au", "space_group": "I4/mmm", "share_of_atoms": 0.25, "formation_energy_eV_per_atom": -0.461, "structure_is_from": "the Materials Project"}, {"formula": "Nb", "share_of_atoms": 0.25}, {"formula": "HfAu", "space_group": "P4/nmm", "share_of_atoms": 0.167, "formation_energy_eV_per_atom": -0.584, "structure_is_from": "the Materials Project"}], "energy_above_that_mixture_meV_per_atom": 66}, "structure": {"cell": {"a": 3.346, "c": 6.525}, "sites": [["Hf", "1a", 0, 0, 0], ["Ti", "1a", 0, 0, 0.4866], ["Nb", "1b", 0.5, 0.5, 0.2605], ["Au", "1b", 0.5, 0.5, 0.7381]], "relaxed_in": "r²SCAN", "before_relaxation": {"source": "a calculated one from the Alexandria database", "space_group": "P4mm", "cell": {"a": 3.362, "c": 6.542}, "sites": [["Hf", "1a", 0, 0, 0], ["Ti", "1a", 0, 0, 0.4854], ["Nb", "1b", 0.5, 0.5, 0.2598], ["Au", "1b", 0.5, 0.5, 0.7374]]}}, "notes_on_the_results": {"notes": ["The formation energy is relative to hcp Hf, ω-Ti (lower in r²SCAN than its usual form), bcc Nb and fcc Au.", "No lower state came from starting with parallel or opposed spins."]}, "run_times": {"relaxation_and_ground_state": ["The learned potential PET-MAD, first guess at the structure, which DFT may not use (4 atoms): 12 s on 4 vCPUs (AMD EPYC).", "Our DFT code, r²SCAN single point, 16 runs: from 8 s (4 atoms, 432 k-points, light settings) to 28 s (8 atoms, 256 k-points, spin-polarised, light settings) on 4 vCPUs (AMD EPYC), summing to 3.9 min.", "Our DFT code, r²SCAN relaxation (4 atoms, 512 k-points, 5 steps): 13 s on 4 vCPUs (AMD EPYC).", "Our DFT code, r²SCAN relaxation (4 atoms, 2,744 k-points, 5 steps): 17 s on 16 vCPUs (AMD EPYC).", "Our DFT code, r²SCAN single point with band energies (4 atoms, 576 k-points, bands at 269 k-points): 19 s on 4 vCPUs (AMD EPYC).", "Our DFT code, r²SCAN single point with density of states (4 atoms, 1,728 k-points): 17 s on 4 vCPUs (AMD EPYC).", "Our DFT code, r²SCAN+SOC single point with density of states (4 atoms, 1,728 k-points): 20 s on 16 vCPUs (AMD EPYC).", "Together these used 29 vCPU-minutes."]}}